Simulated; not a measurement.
{"formula": "YCuAgAl", "space_group": "F-43m", "property": "optical response and colour of a metal", "method": {"name": "r²SCAN", "program": "dft", "known_error": "In our tests on 21 metals, its reflectance near 633 nm missed the measured one by 4 percentage points in the median, but by 19 to 28 in copper, TiN and AuAl₂, and in an earlier test by 38 in VN."}, "notes": ["The spectrum is that of independent particles, without local fields or spin–orbit coupling. The free electrons' damping isn't calculated, but taken as 0.1 eV. The transitions between bands are smeared by 0.1 eV, and their lifetimes, which would smooth peaks and dips, are left out.", "A reflectance is a flat surface's at normal incidence, and the colour is that of its mirror reflection in daylight. They and ε are means over polarisations. The film is free-standing and has that mean ε, and the sunlight is AM1.5G. The sphere is far smaller than the wavelength, and a value for a range is a mean over photon energy. The dip is the lowest clear local minimum from 390 to 750 nm, and its place is only rough.", "r²SCAN puts the filled d bands of Cu and Ag too high, so any transitions from them begin too low, in a true metal by some tenths of an eV.", "The lowest plasmon is taken as the first energy at which ε₁ rises through zero with an ε₂ under 2, or under 5 if that zero is sharp. The strongest peak of energy loss can lie far higher. Over 8 eV ε₁ often grazes zero, so the plasmon can be many eV wide, and another zero could have counted. Its energy hasn't been tested against measurement."], "values": {"unscreened_plasma_energy_of_free_electrons_eV": 4.97, "lowest_plasmon_eV": 13.25, "interband_onset_eV": null, "reflectance_percent": {"450 nm": 46, "550 nm": 57, "633 nm": 47, "650 nm": 48}, "permittivity_at_633_nm": {"ε1": 2.3, "ε2": 16}, "dip_in_reflectance": {"wavelength_nm": 630, "reflectance_percent": 47}, "interband_ε2": {"0.5 eV": 15, "0.75 eV": 22, "1 eV": 28, "1.25 eV": 23, "1.5 eV": 19, "2 eV": 16, "3 eV": 11, "5 eV": 7.4}, "colour_CIELAB": {"L*": 78, "a*": -8, "b*": 7, "C*": 11}, "sunlight_absorbed_by_an_opaque_piece_percent": 44, "daylight_through_a_10_nm_film_percent": 25, "absorption_of_a_small_sphere_in_water_um2_per_um3": {"400 to 700 nm": 18, "700 to 1350 nm": 6.6}, "mean_interband_ε2_from_800_to_2500_nm": 22}, "structure": {"cell": {"a": 6.626}, "sites": [["Y", "4a", 0, 0, 0], ["Cu", "4c", 0.25, 0.25, 0.25], ["Ag", "4d", 0.75, 0.75, 0.75], ["Al", "4b", 0.5, 0.5, 0.5]], "relaxed_in": "r²SCAN", "starting_structure": "a calculated one from the Open Quantum Materials Database"}, "ground_state": {"method": "r²SCAN", "program": "dft", "energy_above_hull_meV_per_atom": 102, "magnetic_order": "none"}, "notes_on_the_results": {"notes": ["The mean ε₁ first rises through zero at 1.83 eV, but with an ε₂ of 16 that is too damped to count as a plasmon. The lowest zero that is sharp, or has little loss, is the plasmon at 13.25 eV.", "Up to 8 eV, the mean ε₂ of the transitions between bands has local peaks of 29 at 1.0 eV and 21 at 2.2 eV. It is already over 1 at 0.3 eV, the lowest energy that is looked at, so no onset is given. A clear window, in which it stays under 1 just above the plasmon, is looked for only where the plasmon lies under 5 eV.", "Between 0.5 and 5 eV, a small sphere of it in water absorbs with its most prominent peak at 1.92 eV, where its cross-section for each volume is 12 μm² per μm³ and ε is 1.4 + 15i. By 5 eV that cross-section has risen further, to 69. The sphere's plasmon needs ε₁ near −3.5 and a small ε₂."]}, "run_times": {"this_property": ["r²SCAN single point with independent-particle optics (4 atoms, 9×9×9 k-mesh, 54 bands, k·p interpolation between the k-points): 18 s on 4 vCPUs (Intel Xeon)."]}}